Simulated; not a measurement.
{"formula": "HfCrGe", "space_group": "I4/mmm", "property": "magnetic ground state among collinear orders", "method": {"name": "r²SCAN", "program": "dft", "known_error": "On metals of V to Ni other than oxides and halides in our tests, it told rightly whether a magnet has a net moment or is an antiferromagnet in 82 of 96, made strong magnets' net moments 14% too large on average, and gave moments to 13 of 22 that have no magnetic order. Its competing phases and elements may have used any of our builds. Put on one zero, their energies agreed within 0.13 meV per atom in nine of ten, but about one magnetic run in fifty ended in another state."}, "notes": ["The moments are spins alone, and a site's is that within a sphere whose radius is about 0.4 of its atom's shortest bond.", "The values with spin–orbit coupling rest on a further run, with no atom moved and the spins started along c. All the others leave it out.", "Plain r²SCAN's moments in the antiferromagnetic metals that we tested were about right where the measured ones are large, but 1 to 2 μB too high where those are about 2 μB or less. Plain r²SCAN also gives moments, small or large, to many metals that have no magnetic order.", "r²SCAN's large moments on Cr made several metals' volumes over 5% too large in our tests."], "caution": "Some of these results are doubtful; see the notes after them.", "values": {"magnetic_order": "antiferromagnetic", "kind_of_order_is_decided_in_this_method": true, "net_moment_μB_per_formula_unit": 0.0, "site_moments_μB": {"Cr": [3.0, -3.0]}, "with_spin_orbit": {"sizes_of_spin_moments_μB": {"Cr": 3.0}}, "without_it_on_the_same_k_points": {"sizes_of_spin_moments_μB": {"Cr": 3.01}}, "list_of_orders": [{"order": "the ground state's order (spins opposed in all of the Cr–Cr pairs at 2.66 Å and all at 7.12 Å)", "energy_meV_per_magnetic_atom": -472}, {"order": "spins opposed in all of the Cr–Cr pairs at 2.66 Å and none at 7.12 Å", "energy_meV_per_magnetic_atom": -413}, {"order": "spins opposed in half of the Cr–Cr pairs at 2.66 Å and all at 7.12 Å", "energy_meV_per_magnetic_atom": -140}, {"order": "spins opposed in half of the Cr–Cr pairs at 2.66 Å and half at 7.12 Å", "energy_meV_per_magnetic_atom": -140}, {"order": "parallel spins", "energy_meV_per_magnetic_atom": 0}]}, "structure": {"cell": {"a": 3.763, "c": 14.236}, "sites": [["Hf", "4e", 0, 0, 0.1776], ["Cr", "4c", 0, 0.5, 0], ["Ge", "4e", 0, 0, 0.3718]], "relaxed_in": "r²SCAN", "starting_structure": "a calculated one from the Alexandria database"}, "ground_state": {"method": "r²SCAN", "program": "dft", "energy_above_hull_meV_per_atom": 0}, "notes_on_the_results": {"notes": ["By their coarse meshes of k-points, the list's energies can be several meV off.", "Spins are opposed in all of the Cr–Cr pairs at 2.66 Å and in none at 3.76 Å. The spins form alternating (101) layers, 1.8 Å apart.", "This is the lowest state found from 22 collinear starts. The list's distances and energies, per Cr, are from rougher runs with fewer k-points, on one structure close to the final one. With the two compared states relaxed and with the full k-points, this state lies 411 meV per Cr below parallel spins. The list leaves out further states, from −34 up."]}}